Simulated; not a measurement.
{"formula": "CdZn2Te3", "space_group": "Cc", "property": "Seebeck coefficient against doping and temperature", "of": {"carriers": "holes"}, "method": {"name": "Boltzmann equation at a constant relaxation time, on r²SCAN's bands with spin–orbit coupling and without rVV10", "program": "The DFT code and BoltzTraP2 26.3.1", "known_error": "In our only tests with gaps over 1 eV in r²SCAN, on three oxides and TiCoSb, whose gaps reach 2.2 eV, it fell short of all 14 measured coefficients, typically by a third."}, "notes": ["BoltzTraP2 interpolated the bands from 247 k-points that symmetry leaves distinct, and misses further points near the edges by about 1 meV.", "Each mass is that of one parabolic band with as many holes and the same conductivity or Seebeck coefficient.", "The values without an axis are for grains of all orientations side by side. In so low a symmetry the axes are the conductivity's principal ones, which are found anew at each doping and temperature.", "While one sign of carrier conducts, the coefficient depends on how the relaxation time changes with energy, and not on its length. The second set of values has scattering in proportion to the density of states, which in doped crystals missed measurements by more, nearly always falling short, and sometimes had the wrong sign.", "The highest power factor is sought among the dopings of 10¹⁷ to 10²¹ per cm³ that give the coefficient the carriers' own sign, and leave the Fermi level within 0.5 eV of the gap.", "Doping only moves the Fermi level in the static crystal's bands, which is crude at 10²¹ per cm³. Phonon drag and polarons are left out, and whether the crystal can be so doped or so heated isn't calculated.", "The remaining notes are on the crystal's structure and ground state.", "The gap in r²SCAN+rVV10 is typically 20 to 30% too narrow, by our tests.", "With spin–orbit coupling a gap in r²SCAN+rVV10 is usually too narrow, so it needn't be nearer the real one than the gap without."], "structure": {"cell": {"a": 7.614, "b": 13.23, "c": 7.596, "beta": 109.18}, "sites": [["Cd", "4a", 0, 0.086, 0], ["Zn", "4a", 0.0006, 0.4169, 0.0019], ["Zn", "4a", 0.0008, 0.2542, 0.5026], ["Te", "4a", 0.1092, 0.4183, 0.3699], ["Te", "4a", 0.133, 0.2598, 0.8716], ["Te", "4a", 0.1357, 0.0927, 0.3904]], "relaxed_in": "r²SCAN+rVV10", "starting_structure": "a calculated one from the Alexandria database"}, "values": {"net_doping_per_cm3": [1e+18, 1e+19, 1e+20, 1e+21], "seebeck_coefficient_microvolt_per_K": {"300 K": [462, 268, 103, 30], "600 K": [556, 359, 175, 57], "900 K": [614, 416, 226, 82]}, "seebeck_coefficient_with_scattering_by_density_of_states_microvolt_per_K": {"300 K": [402, 214, 65, 10], "600 K": [497, 301, 123, 20], "900 K": [548, 353, 166, 31]}, "seebeck_coefficient_by_axis_microvolt_per_K": {"best conducting": {"300 K": [457, 264, 102, 31], "600 K": [554, 357, 175, 58], "900 K": [614, 416, 227, 83]}, "second": {"300 K": [463, 269, 103, 30], "600 K": [556, 360, 175, 59], "900 K": [614, 417, 227, 85]}, "third": {"300 K": [466, 271, 103, 28], "600 K": [557, 360, 176, 54], "900 K": [613, 416, 225, 77]}}, "conductivity_over_relaxation_time_1e18_per_ohm_m_s": {"300 K": [0.055, 0.55, 5.2, 41], "600 K": [0.052, 0.52, 5.0, 40], "900 K": [0.048, 0.48, 4.7, 38]}, "conductivity_over_relaxation_time_by_axis_1e18_per_ohm_m_s": {"best conducting": {"300 K": [0.058, 0.57, 5.3, 42], "600 K": [0.053, 0.53, 5.1, 41], "900 K": [0.049, 0.49, 4.8, 40]}, "second": {"300 K": [0.055, 0.55, 5.3, 40], "600 K": [0.052, 0.52, 5.0, 40], "900 K": [0.049, 0.48, 4.7, 39]}, "third": {"300 K": [0.052, 0.52, 5.1, 39], "600 K": [0.05, 0.5, 4.9, 38], "900 K": [0.047, 0.47, 4.6, 36]}}, "undoped_seebeck_coefficient_microvolt_per_K": {"900 K": -463}, "undoped_seebeck_coefficient_with_scattering_by_density_of_states_microvolt_per_K": {"900 K": -738}, "undoped_seebeck_coefficient_by_axis_microvolt_per_K": {"best conducting": {"900 K": -462}, "second": {"900 K": -471}, "third": {"900 K": -457}}, "undoped_conductivity_over_relaxation_time_1e18_per_ohm_m_s": {"900 K": 0.0011}, "undoped_conductivity_over_relaxation_time_by_axis_1e18_per_ohm_m_s": {"best conducting": {"900 K": 0.0011}, "second": {"900 K": 0.0011}, "third": {"900 K": 0.0011}}, "undoped_carriers_of_each_sign_per_cm3": {"900 K": 4300000000000000.0}, "fermi_level_below_the_valence_band_top_eV": {"300 K": [-0.07, 0.0, 0.1, 0.38], "600 K": [-0.2, -0.08, 0.07, 0.37], "900 K": [-0.35, -0.17, 0.03, 0.36]}, "conductivity_mass_in_electron_masses": {"300 K": [0.51, 0.52, 0.54, 0.69], "600 K": [0.55, 0.55, 0.57, 0.71], "900 K": [0.58, 0.59, 0.6, 0.74]}, "seebeck_mass_in_electron_masses": {"300 K": [0.78, 0.79, 0.8, 0.99], "600 K": [0.81, 0.81, 0.83, 0.97], "900 K": [0.85, 0.85, 0.86, 0.95]}, "highest_power_factor_over_relaxation_time_1e10_W_per_m_K2_s": {"300 K": 5.7, "600 K": 16, "900 K": 29}, "doping_at_that_power_factor_per_cm3": {"300 K": 6e+19, "600 K": 2e+20, "900 K": 4e+20}, "seebeck_coefficient_at_that_power_factor_microvolt_per_K": {"300 K": 132, "600 K": 128, "900 K": 133}, "gap_of_these_bands_eV": 1.33}, "ground_state": {"method": "r²SCAN+rVV10", "program": "dft", "energy_above_hull_meV_per_atom": 5, "magnetic_order": "none"}, "notes_on_the_results": {"notes": ["The bands have a gap of 1.33 eV, against a gap of 1.59 eV without spin–orbit coupling.", "Within 0.3 eV of their top, the valence bands have maxima at Γ (one valley, shared by 2 bands).", "The undoped values hang on the gap, and the coefficient above all on the assumption that electrons and holes have the same relaxation time. At 900 K they hold only for a perfect crystal, since a real one's defects can outnumber so few carriers. At 300 and 600 K the gap is too wide for the sums to give them."]}, "run_times": {"this_property": ["r²SCAN single point, 2 runs (12 atoms): 14 s (3×3×3 k-mesh) and 1.9 min (5×5×5 k-mesh) on 4 vCPUs.", "r²SCAN single point with band energies (12 atoms, 3×3×3 k-mesh, bands at 72 k-points): 14 s on 16 vCPUs (AMD EPYC).", "r²SCAN single point with band energies (12 atoms, 3×3×3 k-mesh, bands at 5 k-points): 17 s on 4 vCPUs (Intel Xeon Platinum 8488C).", "r²SCAN+SOC single point with band energies, 4 runs (12 atoms, 3×3×3 k-mesh): from 32 s (bands at 12 k-points) to 2.0 min (bands at 144 k-points) on 16 vCPUs (AMD EPYC), summing to 4.3 min.", "BoltzTraP2, band interpolation and Boltzmann transport (12 atoms, 14 bands, 247 irreducible k-points): 18 s on 4 vCPUs (AMD EPYC).", "BoltzTraP2, band interpolation and search for valleys (12 atoms, 14 bands, 247 irreducible k-points): 11 s on 4 vCPUs (AMD EPYC).", "Together these used 84 vCPU-minutes."]}}